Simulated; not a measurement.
{"formula": "AgAlSiO4", "space_group": "I-4", "property": "infrared spectrum", "method": {"name": "r²SCAN, from the harmonic vibrations at Γ and the Born charges", "program": "dft", "known_error": "In our tests of r²SCAN on 200 measured infrared and Raman lines of 41 crystals, half of the frequencies were within 1.6% and nine in ten within 7%, soft ones worst, but no intensity was compared with a measurement."}, "notes": ["By symmetry, the optical modes are 3A, seen in Raman spectra alone; and 5B + 5E, seen in both Raman and infrared spectra.", "Only a few kinds of bond are examined in naming a mode's motion, so it may also stretch others.", "The lines are at their harmonic, transverse frequencies. Stability away from Γ wasn't calculated. Intensities are areas, averaged over directions and for a mole of the formula as it's written. A relative one has the largest as 100, and is null where symmetry forbids the line. Brackets give the direction of the field that is absorbed. Only the main shares of the kinetic energy are given.", "The remaining notes are on the crystal's structure and ground state.", "r²SCAN puts Cu's and Ag's filled d levels too high, so such a compound's gap is typically 0.8 to 1.5 eV too narrow, and can close."], "structure": {"cell": {"a": 4.991, "c": 7.614}, "sites": [["Ag", "2a", 0, 0, 0], ["Al", "2b", 0, 0, 0.5], ["Si", "2c", 0, 0.5, 0.25], ["O", "8g", 0.1246, 0.2633, 0.3716]], "relaxed_in": "r²SCAN", "starting_structure": "a calculated one from the Alexandria database"}, "values": {"infrared_active_lines": 10, "strongest_line_cm-1": 978, "its_intensity_km_per_mol": 1593, "total_intensity_km_per_mol": 4444, "highest_polar_longitudinal_frequency_cm-1": 1069, "lines": [{"frequency_cm-1": 82, "symmetry": "B (∥ c)", "relative_intensity": 2, "raman_active": true, "kinetic_energy": "Ag 52%, O 26%"}, {"frequency_cm-1": 107, "symmetry": "E (⊥ c)", "relative_intensity": 3, "raman_active": true, "kinetic_energy": "Ag 45%, O 37%"}, {"frequency_cm-1": 201, "symmetry": "E (⊥ c)", "relative_intensity": 2, "raman_active": true, "kinetic_energy": "O 84%"}, {"frequency_cm-1": 354, "symmetry": "A", "relative_intensity": null, "raman_active": true, "kinetic_energy": "O 100%"}, {"frequency_cm-1": 397, "symmetry": "B (∥ c)", "relative_intensity": 24, "raman_active": true, "kinetic_energy": "O 68%, Al 31%"}, {"frequency_cm-1": 403, "symmetry": "A", "relative_intensity": null, "raman_active": true, "kinetic_energy": "O 100%"}, {"frequency_cm-1": 434, "symmetry": "E (⊥ c)", "relative_intensity": 36, "raman_active": true, "kinetic_energy": "O 51%, Al 31%, Si 18%"}, {"frequency_cm-1": 435, "symmetry": "B (∥ c)", "relative_intensity": 5, "raman_active": true, "kinetic_energy": "O 83%, Si 17%"}, {"frequency_cm-1": 646, "symmetry": "B (∥ c)", "relative_intensity": 0, "raman_active": true, "kinetic_energy": "Al 42%, Si 33%, O 25%"}, {"frequency_cm-1": 670, "symmetry": "E (⊥ c)", "relative_intensity": 45, "raman_active": true, "kinetic_energy": "Al 40%, Si 30%, O 30%"}, {"frequency_cm-1": 966, "symmetry": "B (∥ c)", "relative_intensity": 63, "raman_active": true, "kinetic_energy": "O 70%, Si 27%", "motion": "stretches Si–O"}, {"frequency_cm-1": 967, "symmetry": "A", "relative_intensity": null, "raman_active": true, "kinetic_energy": "O 100%", "motion": "stretches Si–O"}, {"frequency_cm-1": 978, "symmetry": "E (⊥ c)", "relative_intensity": 100, "raman_active": true, "kinetic_energy": "O 70%, Si 27%", "motion": "stretches Si–O"}]}, "ground_state": {"method": "r²SCAN", "program": "dft", "energy_above_hull_meV_per_atom": 30, "magnetic_order": "none"}, "notes_on_the_results": {"notes": ["The Born charges, as means over directions and each element's atoms, are 1.28 for Ag, 2.76 for Al, 3.12 for Si and −1.79 for O. A line's dipole needn't follow from the mean Born charges, since their principal values run from −2.48 to −1.18 for O."]}, "run_times": {"this_property": ["r²SCAN DFPT Γ-point phonons, permittivity and Born charges with their ground state (7 atoms, 5×5×5 k-mesh, further k-points of its own for the field's response): 13 s on 16 vCPUs (Intel Xeon)."]}}